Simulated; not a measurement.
{"formula": "ScCr2B2", "space_group": "I4/mmm", "property": "optical response and colour of a metal", "method": {"name": "r²SCAN", "program": "dft", "known_error": "In our tests on 21 metals, its reflectance near 633 nm missed the measured one by 4 percentage points in the median, but by 19 to 28 in copper, TiN and AuAl₂, and in an earlier test by 38 in VN."}, "notes": ["The spectrum is that of independent particles, without local fields or spin–orbit coupling. The free electrons' damping isn't calculated, but taken as 0.1 eV. The transitions between bands are smeared by 0.1 eV, and their lifetimes, which would smooth peaks and dips, are left out.", "A reflectance is a flat surface's at normal incidence, and the colour is that of its mirror reflection in daylight. They and ε are means over polarisations. The film is free-standing and has that mean ε, and the sunlight is AM1.5G. The sphere is far smaller than the wavelength, and a value for a range is a mean over photon energy.", "The lowest plasmon is taken as the first energy at which ε₁ rises through zero with an ε₂ under 2, or under 5 if that zero is sharp. The strongest peak of energy loss can lie far higher. Over 8 eV ε₁ often grazes zero, so the plasmon can be many eV wide, and another zero could have counted. Its energy hasn't been tested against measurement.", "The remaining notes are on the crystal's structure and ground state.", "r²SCAN puts the magnetic metals Cr, Fe and Co too low in energy beside many of their compounds, so one that has been made can seem unstable, most of all where that element is among its competing phases."], "structure": {"cell": {"a": 3.33, "c": 9.588}, "sites": [["Sc", "2a", 0, 0, 0], ["Cr", "4d", 0, 0.5, 0.25], ["B", "4e", 0, 0, 0.4061]], "relaxed_in": "r²SCAN", "starting_structure": "a calculated one from the Open Quantum Materials Database"}, "values": {"unscreened_plasma_energy_of_free_electrons_eV": 4.4, "least_unscreened_plasma_energy_over_polarisations_eV": 3.39, "polarisation_of_plasmon_and_onset": "across c", "lowest_plasmon_eV": 12.1, "interband_onset_eV": null, "reflectance_percent": {"450 nm": 59, "550 nm": 59, "633 nm": 56, "650 nm": 56}, "permittivity_at_633_nm": {"ε1": 9.9, "ε2": 29}, "interband_ε2": {"0.5 eV": 19, "0.75 eV": 30, "1 eV": 34, "1.25 eV": 30, "1.5 eV": 27, "2 eV": 29, "3 eV": 22, "5 eV": 9.8}, "colour_CIELAB": {"L*": 81, "a*": -2, "b*": -1, "C*": 2}, "sunlight_absorbed_by_an_opaque_piece_percent": 42, "daylight_through_a_10_nm_film_percent": 14, "width_of_hyperbolic_range_eV": 0.0, "absorption_of_a_small_sphere_in_water_um2_per_um3": {"400 to 700 nm": 9.5, "700 to 1350 nm": 4.0}, "mean_interband_ε2_from_800_to_2500_nm": 29}, "ground_state": {"method": "r²SCAN", "program": "dft", "energy_above_hull_meV_per_atom": 120, "magnetic_order": "none"}, "notes_on_the_results": {"notes": ["The free electrons' plasma energy is 4.40 eV (4.8 across c and 3.4 along c). The plasmon is given for light polarised across c, where the crystal conducts best. That polarisation's ε₁ first rises through zero at 0.81 eV, but with an ε₂ of 35 that is too damped to count as a plasmon. The lowest zero that is sharp, or has little loss, is the plasmon at 12.10 eV.", "Up to 8 eV, the mean ε₂ of the transitions between bands has local peaks of 34 at 1.0 eV, 31 at 2.2 eV and 5.8 at 7.6 eV. For light polarised across c, the ε₂ of the transitions between bands is already over 1 at 0.3 eV, the lowest energy that is looked at, so no onset is given. A clear window, in which it stays under 1 just above the plasmon, is looked for only where the plasmon lies under 5 eV.", "The absorption of a small sphere of it in water has no strong, clear peak between 0.5 and 5 eV, but rises to 55 μm² per μm³ by 5 eV. The sphere's plasmon needs ε₁ near −3.5 and a small ε₂.", "From 0.47 eV to 0.81 eV, ε₁ is negative for one polarisation and positive for another, and that is the widest of several such stretches. But to count as hyperbolic it has to be larger in size than ε₂ in both, and no such range is 0.05 eV wide. Within that stretch it comes nearest at 0.55 eV, where ε is −27 + 39i across c and 15 + 21i along c."]}, "run_times": {"this_property": ["r²SCAN single point with independent-particle optics (5 atoms, 1,125 k-points, 57 bands, k·p interpolation between the k-points): 31 s on 4 vCPUs (AMD EPYC)."]}}